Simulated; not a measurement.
{"formula": "Sc2MgAl5", "space_group": "Amm2", "property": "electric field gradients and quadrupole couplings", "method": {"name": "r²SCAN", "program": "dft", "known_error": "In our tests on 74 crystals, 83 quadrupole couplings of various elements lay typically 10% from the measured ones, and within 25% four times in five, though small ones can be far off."}, "notes": ["The gradients are for atoms at rest. Vzz is the tensor's principal value of largest size. A coupling is the size of eQVzz/h, for the isotope's tabulated quadrupole moment Q (Stone, IAEA, INDC(NDS)-0833, 2021). A site's number counts its element's sites in the structure's order."], "caution": "Some of these results are doubtful; see the notes after them.", "structure": {"cell": {"a": 4.735, "b": 5.954, "c": 10.128}, "sites": [["Sc", "2a", 0, 0, 0], ["Sc", "2b", 0.5, 0, 0.326], ["Mg", "2a", 0, 0, 0.5004], ["Al", "2b", 0.5, 0, 0.825], ["Al", "4d", 0, 0.2359, 0.7454], ["Al", "4e", 0.5, 0.2393, 0.5846]], "relaxed_in": "r²SCAN", "starting_structure": "a calculated one from the Open Quantum Materials Database"}, "values": {"sites": {"Sc1": {"Vzz_1e21_V_per_m2": 1.11, "asymmetry": 0.39, "isotope": "45Sc", "quadrupole_coupling_size_MHz": 5.9, "highest_NQR_line_MHz": 1.25}, "Sc2": {"Vzz_1e21_V_per_m2": 1.69, "asymmetry": 0.09, "isotope": "45Sc", "quadrupole_coupling_size_MHz": 9.0, "highest_NQR_line_MHz": 1.93}, "Mg": {"Vzz_1e21_V_per_m2": -0.58, "asymmetry": 0.42, "isotope": "25Mg", "quadrupole_coupling_size_MHz": 2.8, "highest_NQR_line_MHz": 0.815}, "Al1": {"Vzz_1e21_V_per_m2": -0.71, "asymmetry": 0.6, "Vzz_axis": "along b (towards a neighbouring Sc)", "isotope": "27Al", "quadrupole_coupling_size_MHz": 2.5, "highest_NQR_line_MHz": 0.708}, "Al2": {"Vzz_1e21_V_per_m2": -1.12, "asymmetry": 0.25, "Vzz_axis": "towards a neighbouring Sc", "isotope": "27Al", "quadrupole_coupling_size_MHz": 3.96, "highest_NQR_line_MHz": 1.17}, "Al3": {"Vzz_1e21_V_per_m2": 1.1, "asymmetry": 0.7, "Vzz_axis": "at 29° to its shortest bond (to Al)", "isotope": "27Al", "quadrupole_coupling_size_MHz": 3.91, "highest_NQR_line_MHz": 1.09}}}, "ground_state": {"method": "r²SCAN", "program": "dft", "energy_above_hull_meV_per_atom": 71, "magnetic_order": "none"}, "notes_on_the_results": {"notes": ["By Löwdin's projections, Al1's p orbital along the axis of Vzz holds 0.78 electrons, and the two across it 0.72 each on average; Al2's p orbital along the axis of Vzz holds 0.89 electrons, and the two across it 0.78 each on average; Al3's p orbital along the axis of Vzz holds 0.72 electrons, and the two across it 0.88 each on average. These counts move charge from anions to cations, so they compare only between sites with like neighbours, and to about 0.03 electron. In our tests an imbalance of under 0.2 electron followed the gradient poorly.", "At Sc1, Sc2 and Mg, a coarser mesh of k-points may change the gradient by up to a quarter, or by 0.04 × 10²¹ V/m² where it is small."]}, "run_times": {"this_property": ["r²SCAN single point with electric field gradients, 2 runs (8 atoms): 9 s (1,280 k-points) and 18 s (2,808 k-points) on 16 vCPUs (AMD EPYC).", "r²SCAN single point (8 atoms, 672 k-points): 24 s on 4 vCPUs (AMD EPYC).", "Together these used 8.8 vCPU-minutes."]}}